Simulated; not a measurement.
{"formula": "Co4Pt3", "space_group": "I4/mmm", "property": "Bader charges", "method": {"name": "r²SCAN, with Bader's analysis of the density", "program": "our DFT code", "known_error": "In our tests on over 100 crystals, our DFT code's and VASP's mean charges of an element differed by 0.01 e in the median, and by about 0.3 e at most, in perchlorates, where our DFT code's match a calculation with all the electrons."}, "notes": ["Sites are numbered by element in the order of the structure's list, and are given only where an element's atoms differ by 0.05 e or more.", "A Bader charge is not an oxidation state: in a salt it's usually smaller, and in an alloy it also counts how the atoms share the space.", "Our own script averages the atoms' charges, and gives any maximum of the density on a bond between two like atoms of a non-metal or metalloid to those atoms.", "Electrons between the atoms, as in an electride, count as an atom's unless the density has a maximum there.", "The values leave out spin–orbit coupling.", "The remaining notes are on the crystal's structure and ground state.", "r²SCAN puts the magnetic metals Cr, Fe and Co too low in energy beside many of their compounds, so one that has been made can seem unstable, most of all where that element is among its competing phases.", "r²SCAN can give a metal moments that are too large, or that the real one lacks, and can choose the wrong order."], "values": {"mean_charges_e": {"Co": 0.29, "Pt": -0.38}, "charges_of_unlike_sites_e": {"Pt1": -0.55, "Pt2": -0.3}, "mean_basin_volumes_Å3": {"Co": 10.5, "Pt": 16.0}}, "structure": {"cell": {"a": 2.675, "c": 25.184}, "sites": [["Co", "4e", 0, 0, 0.1354], ["Co", "4e", 0, 0, 0.4263], ["Pt", "2a", 0, 0, 0], ["Pt", "4e", 0, 0, 0.2924]], "relaxed_in": "r²SCAN", "starting_structure": "a calculated one from the Alexandria database"}, "ground_state": {"method": "r²SCAN", "program": "our DFT code", "energy_above_hull_meV_per_atom": 71, "magnetic_order": "ferromagnetic"}, "run_times": {"this_property": ["Our DFT code, r²SCAN single point with Bader charges (7 atoms, 968 k-points, spin-polarised): 1.8 min on 4 vCPUs (AMD EPYC)."]}}